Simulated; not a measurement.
{"formula": "V4C2SbS", "space_group": "P-6m2", "property": "Bader charges", "method": {"name": "r²SCAN, with Bader's analysis of the density", "program": "our DFT code", "known_error": "In our tests on over 100 crystals, our DFT code's and VASP's mean charges of an element differed by 0.01 e in the median, and by about 0.3 e at most, in perchlorates, where our DFT code's match a calculation with all the electrons."}, "notes": ["Sites are numbered by element in the order of the structure's list, and are given only where an element's atoms differ by 0.05 e or more.", "A Bader charge is not an oxidation state: in a salt it's usually smaller, and in an alloy it also counts how the atoms share the space.", "Our own script averages the atoms' charges, and gives any maximum of the density on a bond between two like atoms of a non-metal or metalloid to those atoms.", "Electrons between the atoms, as in an electride, count as an atom's unless the density has a maximum there.", "The values leave out spin–orbit coupling.", "The remaining notes are on the crystal's structure and ground state.", "r²SCAN can give a metal moments that are too large, or that the real one lacks, and can choose the wrong order."], "caution": "The crystal's structure or ground state is in some doubt; see the notes after the results.", "structure": {"cell": {"a": 3.148, "c": 11.583}, "sites": [["V", "2g", 0, 0, 0.3596], ["V", "2h", "1/3", "2/3", 0.1885], ["C", "2i", "2/3", "1/3", 0.2694], ["Sb", "1a", 0, 0, 0], ["S", "1d", "1/3", "2/3", 0.5]], "relaxed_in": "r²SCAN", "starting_structure": "a calculated one from the Open Quantum Materials Database"}, "values": {"mean_charges_e": {"V": 1.35, "C": -1.8, "Sb": -0.65, "S": -1.16}, "charges_of_unlike_sites_e": {"V1": 1.44, "V2": 1.27}, "mean_basin_volumes_Å3": {"V": 8.9, "C": 11.5, "Sb": 23.4, "S": 17.3}}, "ground_state": {"method": "r²SCAN", "program": "our DFT code", "energy_above_hull_meV_per_atom": 126, "magnetic_order": "antiferromagnetic", "kind_of_order_is_decided_in_this_method": false}, "notes_on_the_results": {"notes": ["The remaining notes are on the crystal's structure and ground state.", "The magnetic order is undecided, since the lowest states are too close to rank with confidence."]}, "run_times": {"this_property": ["Our DFT code, r²SCAN single point with Bader charges (16 atoms, 900 k-points, spin-polarised): 48 s on 16 vCPUs (AMD EPYC)."]}}